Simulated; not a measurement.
{"formula": "Yb2BeSi3", "space_group": "Fmmm", "property": "optical response and colour of a metal", "method": {"name": "r²SCAN", "program": "dft", "known_error": "In our tests on 21 metals, its reflectance near 633 nm missed the measured one by 4 percentage points in the median, but by 19 to 28 in copper, TiN and AuAl₂, and in an earlier test by 38 in VN."}, "notes": ["The spectrum is that of independent particles, without local fields or spin–orbit coupling. The free electrons' damping isn't calculated, but taken as 0.1 eV. The transitions between bands are smeared by 0.1 eV, and their lifetimes, which would smooth peaks and dips, are left out.", "A reflectance is a flat surface's at normal incidence, and the colour is that of its mirror reflection in daylight. They and ε are means over polarisations. The film is free-standing and has that mean ε, and the sunlight is AM1.5G. The sphere is far smaller than the wavelength, and a value for a range is a mean over photon energy. The dip is the lowest clear local minimum from 390 to 750 nm, and its place is only rough.", "Correlation, which makes the electrons of a narrow f band heavier, is left out, so the real plasma energies are probably lower. r²SCAN misplaces the f levels of Yb, so the transitions from or to them are unreliable.", "The lowest plasmon is taken as the first energy at which ε₁ rises through zero with an ε₂ under 2, or under 5 if that zero is sharp. The strongest peak of energy loss can lie far higher. Over 8 eV ε₁ often grazes zero, so the plasmon can be many eV wide, and another zero could have counted. Its energy hasn't been tested against measurement.", "The remaining notes are on the crystal's structure and ground state.", "r²SCAN binds trivalent Yb too weakly, by about 0.6 eV for each Yb atom beyond its usual error, and divalent YbCl₂ by 0.4, in our tests against measurement. It also puts Yb's filled 4f levels too high, which narrows the gap of a compound of divalent Yb or closes it."], "caution": "The crystal's structure or ground state is in some doubt; see the notes after the results.", "values": {"unscreened_plasma_energy_of_free_electrons_eV": 3.42, "least_unscreened_plasma_energy_over_polarisations_eV": 2.98, "polarisation_of_plasmon_and_onset": "along a", "lowest_plasmon_eV": 15.45, "interband_onset_eV": null, "reflectance_percent": {"450 nm": 43, "550 nm": 44, "633 nm": 43, "650 nm": 42}, "permittivity_at_633_nm": {"ε1": 6.5, "ε2": 14}, "dip_in_reflectance": {"wavelength_nm": 700, "reflectance_percent": 40}, "interband_ε2": {"0.5 eV": 44, "0.75 eV": 37, "1 eV": 18, "1.25 eV": 16, "1.5 eV": 13, "2 eV": 14, "3 eV": 14, "5 eV": 12}, "colour_CIELAB": {"L*": 72, "a*": -1, "b*": 0, "C*": 1}, "sunlight_absorbed_by_an_opaque_piece_percent": 51, "daylight_through_a_10_nm_film_percent": 31, "width_of_hyperbolic_range_eV": 0.0, "absorption_of_a_small_sphere_in_water_um2_per_um3": {"400 to 700 nm": 15, "700 to 1350 nm": 8.4}, "mean_interband_ε2_from_800_to_2500_nm": 25}, "structure": {"cell": {"a": 7.81, "b": 8.162, "c": 13.53}, "sites": [["Yb", "8f", 0.25, 0.25, 0.25], ["Yb", "8h", 0, 0.2439, 0], ["Be", "8i", 0, 0, 0.3333], ["Si", "8i", 0, 0, 0.1721], ["Si", "16n", 0.2396, 0, 0.4139]], "relaxed_in": "r²SCAN", "starting_structure": "a guess, made by putting other elements into another crystal's structure, and relaxing or resizing it with learned potentials"}, "ground_state": {"method": "r²SCAN", "program": "dft", "energy_above_hull_meV_per_atom": 0, "magnetic_order": "none"}, "notes_on_the_results": {"notes": ["The free electrons' plasma energy is 3.42 eV (3.7 along a, 3.0 along b and 3.5 along c). The plasmon is given for light polarised along a, where the crystal conducts best. That polarisation's ε₁ first rises through zero at 1.60 eV, but with an ε₂ of 13 that is too damped to count as a plasmon. The lowest zero that is sharp, or has little loss, is the plasmon at 15.45 eV.", "Up to 8 eV, the mean ε₂ of the transitions between bands has local peaks of 14 at 2.2 eV and 16 at 4.4 eV. For light polarised along a, the ε₂ of the transitions between bands is already over 1 at 0.3 eV, the lowest energy that is looked at, so no onset is given. A clear window, in which it stays under 1 just above the plasmon, is looked for only where the plasmon lies under 5 eV.", "At 633 nm, depending on the polarisation, it reflects 41% along a, 45% along b and 41% along c, a contrast of 4 points.", "Between 0.5 and 5 eV, a small sphere of it in water absorbs with its most prominent peak at 3.44 eV, where its cross-section for each volume is 33 μm² per μm³ and ε is 0.44 + 8.6i for the polarisation that absorbs most. By 5 eV that cross-section has risen further, to 42. The sphere's plasmon needs ε₁ near −3.5 and a small ε₂.", "From 4.45 eV to 5.66 eV, ε₁ is negative for one polarisation and positive for another, and that is the widest of several such stretches. But to count as hyperbolic it has to be larger in size than ε₂ in both, and no such range is 0.05 eV wide. Within that stretch it comes nearest at 4.96 eV, where ε is −4.6 + 14i along a, 1.9 + 8.5i along b and −4.9 + 13i along c.", "The remaining notes are on the crystal's structure and ground state.", "Spin–orbit coupling takes the ground state's density of states at the Fermi level from 0.53 to 1.55 per eV per atom. So large a change may come from a sharp peak, and is then unreliable."]}, "run_times": {"this_property": ["r²SCAN single point with independent-particle optics (12 atoms, 288 k-points, 144-point k-mesh for the optics, 148 bands, k·p interpolation between the k-points): 3.7 min on 4 vCPUs (Intel Xeon)."]}}